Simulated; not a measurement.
{"formula": "Pt3In0.5Mn0.5", "space_group": "Pm-3m", "property": "random alloy", "of": {"alloy": "Pt3In1-xMnx", "x": 0.5}, "method": {"name": "r²SCAN on a special quasirandom cell of 64 atoms, at 0 K and without the entropy of mixing", "program": "The DFT code, and icet 4.0 for the arrangement", "known_error": "We have no test on such alloys, and in our tests on eight alloys of two metals, the mixing energy missed the measured or fitted one by 17 meV per atom on average, and by 48 in Cu–Au."}, "notes": ["In our tests on metals, r²SCAN made strong magnets' moments 14% too large on average, and gave moments to many that have no magnetic order, which can also shift a mixing energy.", "The distances are means over each shared site's 12 nearest atoms."], "values": {"mixing_energy_meV_per_atom": 10.2, "interaction_parameter_eV_per_shared_site": 0.163, "formation_energy_eV_per_atom": -0.464, "net_spin_moment_μB_per_atom": 0.59, "mean_sizes_of_spin_moments_in_atomic_spheres_μB": {"Pt": 0.11, "Mn": 4.09}, "density_g_per_cm3": 17.86, "volume_Å3_per_atom": 15.58, "volume_above_vegards_law_percent": 0.2, "mean_nearest_neighbour_distances_Å": {"Pt–In": 2.83, "Pt–Mn": 2.78}}, "structure": {"cell": {"a": 3.965}, "sites": [["Pt", "3c", 0, 0.5, 0.5], [{"In": 0.5, "Mn": 0.5}, "1a", 0, 0, 0]], "relaxed_in": "r²SCAN", "starting_structure": "one between the relaxed Pt3In and MnPt3, both begun in the structure of Pt3In, which is a measured one from the Crystallography Open Database"}, "ground_state": {"method": "r²SCAN", "program": "dft", "energy_above_hull_meV_per_atom": 10}, "notes_on_the_results": {"notes": ["The mixing energy takes the end members on the cell's own k-points, and would be 10.4 meV per atom with them on their usual meshes. In our tests on small cells of metals, the k-points left errors of up to 4 meV per atom in the mixing energy.", "The cell's spins were started in the ferromagnetic order that was found for MnPt3. No other start was tried, so a lower state may exist, and a real alloy's spins may be disordered. The mixing energy is taken from each end member's own lowest state, which for Pt3In has no moments.", "The structure is the supercell's average, in Pt3In's symmetry, and the atoms lie up to 0.06 Å from its sites. A learned potential took the relaxation's first steps, and DFT finished it.", "The formation energy is relative to fcc Pt, tetragonal In and antiferromagnetic δ-Mn (lower in r²SCAN than its usual form).", "Another structure of this formula, one from Alexandria in space group P4/mmm, lies 5 meV per atom below the crystal. That structure has a formation energy of −0.469 eV per atom and 15.6 Å³ per atom, and is listed with 8 atoms in its primitive cell. On its own mesh of k-points, that structure's gap is zero in r²SCAN."]}, "run_times": {"this_property": ["r²SCAN single point, 20 runs: from 3 s (4 atoms, 500 k-points, light settings) to 55 s (8 atoms, 216 k-points, spin-polarised, light settings) on 4 vCPUs, summing to 4.9 min.", "r²SCAN single point, 2 runs (spin-polarised): 10 s (16 atoms, 256 k-points, light settings) and 23 s (8 atoms, 1,728 k-points) on 16 vCPUs (AMD EPYC).", "r²SCAN single point (64 atoms, 5×5×5 k-mesh, spin-polarised): 49 min on 32 vCPUs (AMD EPYC).", "r²SCAN relaxation, 3 runs (4 atoms, 4 steps): from 12 s (9×9×9 k-mesh) to 48 s (3,456 k-points) on 4 vCPUs (AMD EPYC), summing to 74 s.", "r²SCAN relaxation, 2 runs (spin-polarised): 20 s (4 atoms, 3,456 k-points, 4 steps) and 2.0 min (8 atoms, 1,728 k-points, 5 steps) on 16 vCPUs (AMD EPYC).", "r²SCAN relaxation (64 atoms, 60 k-points, spin-polarised, 5 steps): 64 min on 32 vCPUs (AMD EPYC).", "r²SCAN single point with band energies, 2 runs (4 atoms, bands at 140 k-points): 8 s (686 k-points) and 32 s (3,456 k-points, spin-polarised) on 4 vCPUs.", "r²SCAN single point with density of states (4 atoms, 2,000 k-points): 11 s on 4 vCPUs (Intel Xeon).", "r²SCAN+SOC single point with density of states (4 atoms, 2,000 k-points): 18 s on 16 vCPUs (Intel Xeon).", "The learned potential PET-OMat, first guess at the structure, which DFT may not use (4 atoms): 7 s on 4 vCPUs (Intel Xeon).", "The learned potential PET-OMat, relaxations of the shaken end members, with the choice of their supercell (64 atoms): 19 s on 4 vCPUs (AMD EPYC).", "icet and the learned potential PET-OMat, search for a special quasirandom structure, and its relaxation to start DFT from (64 atoms): 21 s on 4 vCPUs (AMD EPYC).", "Together these used 62 vCPU-hours.", "Of these, the runs added for a random alloy's supercell (methods run: r²SCAN, a learned potential) used 62 vCPU-hours.", "A calculation may also rest on runs that weren't added for it.", "Its runs, timed or not, include those on its pure end members."]}}